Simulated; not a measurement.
{"formula": "La3PtBi", "space_group": "Cmcm", "property": "plasma frequency and Fermi velocity", "method": {"name": "r²SCAN+rVV10", "program": "The DFT code and BoltzTraP2 26.3.1", "known_error": "In our tests on 28 metals, its plasma frequencies missed the measured ones by 13% in the median and were mostly too high, most of all in the magnets Fe and FeSn, at 1.7 and 2.6 times the measured."}, "notes": ["BoltzTraP2 interpolated the bands from 795 irreducible k-points. The sums over the Fermi surface are at 300 K, without spin–orbit coupling. The plasma frequency is Drude's, unscreened. All electrons are taken to have one mean free path λ, which isn't calculated. Correlations that make electrons heavier are left out.", "These are the figures of the magnetic order that is given, and can change much with that order.", "The remaining notes are on the crystal's structure and ground state.", "r²SCAN+rVV10 can give a metal moments that are too large, or that the real one lacks, and can choose the wrong order."], "structure": {"cell": {"a": 4.662, "b": 12.165, "c": 11.105}, "sites": [["La", "4c", 0, 0.0475, 0.25], ["La", "8f", 0, 0.3485, 0.0432], ["Pt", "4a", 0, 0, 0], ["Bi", "4c", 0, 0.7541, 0.25]], "relaxed_in": "r²SCAN+rVV10", "starting_structure": "a calculated one from the Open Quantum Materials Database"}, "values": {"plasma_frequency_eV": 2.44, "rms_fermi_velocity_1e5_m_per_s": 2.8, "resistivity_times_mean_free_path_1e-16_ohm_m2": 24.9, "lowest_plasma_frequency_eV": 2.13, "highest_plasma_frequency_eV": 2.91, "resistivity_times_mean_free_path_along_best_axis_1e-16_ohm_m2": 18.2, "resistivity_times_mean_free_path_along_worst_axis_1e-16_ohm_m2": 30.5, "spin_polarisation_of_current_percent": -8}, "ground_state": {"method": "r²SCAN+rVV10", "program": "dft", "energy_above_hull_meV_per_atom": 59, "magnetic_order": "ferromagnetic", "kind_of_order_is_decided_in_this_method": false}, "notes_on_the_results": {"notes": ["The plasma frequency is 2.91 eV along c, 2.21 along b and 2.13 along a, with a root mean square of 2.44.", "The resistivity times λ is 18.2 × 10⁻¹⁶ Ω m² along c, 30.4 along b and 30.5 along a, with a harmonic mean of 24.9.", "The mean plasma frequency is 1.65 eV for the majority spin and 1.80 eV for the minority spin, which add in squares. In these sums the two spins have 0.52 and 0.40 states per eV and atom, with root-mean-square velocities of 2.51 and 3.13 × 10⁵ m/s. With one relaxation time, the current's spin polarisation is 8%, in favour of the minority spin.", "The remaining notes are on the crystal's structure and ground state.", "Another structure of this formula, one from Alexandria in space group Pnma, lies 48 meV per atom below the crystal."]}, "run_times": {"this_property": ["r²SCAN+rVV10 single point with band energies, 8 runs (10 atoms, 288 k-points, spin-polarised): from 45 s (bands at 56 k-points) to 92 s (bands at 397 k-points) on 16 vCPUs, summing to 9.8 min.", "BoltzTraP2, band interpolation and Boltzmann transport, 4 runs (10 atoms, 15 bands): from 4 s (124 irreducible k-points) to 9 s (795 irreducible k-points) on 4 vCPUs (AMD EPYC), summing to 23 s.", "Together these used 2.6 vCPU-hours."]}}